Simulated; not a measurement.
{"formula": "BaGeTe2", "space_group": "C2/c", "property": "band gap", "method": {"name": "HSE06, without phonons or spin–orbit coupling, but for the values that name the coupling", "program": "dft", "known_error": "In our tests on 150 semiconductors to which it gave 1 to 4 eV, HSE06 missed the measured gap by 0.3 eV on average, and was up to about 1 eV too narrow in ionic ones."}, "notes": ["HSE06's band edges were sought on its k-mesh, at points where the ground state's bands lie at or near their edges, and where its own levels pointed to a narrower gap. So a place that symmetry doesn't fix is usually taken from those bands, and is only rough.", "The change that spin–orbit coupling makes to the gap is from HSE06 made self-consistent with it.", "In our tests on 16 gaps under 4 eV, HSE06 with the coupling was 0.2 eV narrower than measured on average, and it can be 1 eV narrower in an ionic crystal.", "Coordinates of k are in the reciprocal axes of the conventional cell."], "structure": {"cell": {"a": 9.055, "b": 10.294, "c": 7.645, "beta": 121.36}, "sites": [["Ba", "4e", 0, 0.1373, 0.25], ["Ge", "4e", 0, 0.5649, 0.25], ["Te", "8f", 0.223, 0.396, 0.2202]], "relaxed_in": "r²SCAN+rVV10", "starting_structure": "a calculated one from the Alexandria database"}, "values": {"band_gap_eV": 1.99, "gap_type": "indirect", "valence_top_at": "zone-boundary point k = (0.5, 0.5, 0)", "conduction_bottom_at": "near k = (0.92, 0, −0.58)", "least_direct_gap_eV": 2.2, "least_direct_gap_at": "near k = (0.82, 0, −0.66)", "band_gap_with_spin_orbit_eV": 1.94, "least_direct_gap_with_spin_orbit_eV": 2.14}, "ground_state": {"method": "r²SCAN+rVV10", "program": "dft", "energy_above_hull_meV_per_atom": 141, "band_gap_eV": 1.63, "band_gap_with_spin_orbit_eV": 1.58, "magnetic_order": "none"}, "run_times": {"this_property": ["HSE06 single point with band energies, 2 runs (8 atoms): 14 s (18 k-points, bands at 4 k-points) and 22 s (36 k-points, bands at 10 k-points) on 16 vCPUs (AMD EPYC).", "HSE06+SOC single point with band energies (8 atoms, 18 k-points, bands at 4 k-points): 98 s on 16 vCPUs (AMD EPYC).", "Together these used 36 vCPU-minutes."]}}